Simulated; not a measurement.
{"material": "amorphous Zn₅₈Sn₃₀Ga₁₂ oxide", "nominal_atomic_percent": {"Ga": 5.08, "O": 57.63, "Sn": 12.71, "Zn": 24.58}, "how_its_cells_were_made": "The learned potential PET-MAD-S 1.6 cooled 6 melts of about 100 atoms (starting temperature 3200 to 4100 K) at 71 to 230 K/ps, with its pressure corrected to DFT's, to 45% of their starting temperature, and then to 300 K in a few ps. VASP, in r²SCAN+rVV10 without spin, then relaxed each glass's atoms and volume at 0 K. Springs kept the hot anions from pairing. So fast a quench leaves more disorder than a real glass has, and the composition may really crystallise or unmix.", "cell": "Number 6 of 6. One cell's values scatter about the glass's.", "atoms_in_the_cell": {"Ga": 4, "O": 56, "Sn": 13, "Zn": 24}, "structure": {"method": "A learned potential's quench, last relaxed in r²SCAN+rVV10 by our DFT code.", "cubic_cell_side_angstrom": 10.622, "positions_angstrom": {"Ga": [[8.33, 8.73, 9.57], [5.14, 9.56, 9.15], [8.08, 2.7, 10.35], [4.84, 6.85, 7.7]], "O": [[8.46, 10.05, 5.14], [1.18, 3.98, 10.48], [7.98, 0.94, 10.0], [4.74, 2.29, 6.39], [6.7, 9.37, 10.17], [5.3, 9.89, 5.03], [7.95, 6.97, 9.16], [1.87, 8.46, 8.51], [3.37, 6.66, 2.06], [2.27, 6.22, 9.99], [3.46, 9.72, 2.8], [0.44, 9.13, 3.53], [0.76, 6.6, 2.01], [8.27, 1.79, 7.08], [6.88, 3.75, 0.73], [10.15, 8.41, 9.85], [5.74, 2.52, 9.16], [6.3, 6.51, 1.24], [8.3, 4.06, 9.07], [2.51, 10.38, 5.57], [6.47, 9.48, 2.53], [4.74, 7.8, 9.29], [2.96, 1.9, 0.88], [3.7, 10.46, 9.81], [6.65, 4.55, 3.49], [5.66, 5.35, 8.8], [8.68, 5.53, 6.29], [8.73, 0.73, 2.22], [0.23, 5.38, 8.25], [5.56, 6.92, 3.99], [8.9, 5.63, 0.73], [1.45, 3.73, 2.44], [9.56, 3.0, 0.8], [10.36, 1.26, 5.11], [8.35, 7.09, 3.92], [1.21, 4.67, 5.38], [6.49, 7.31, 6.56], [6.39, 4.27, 6.17], [8.73, 8.87, 1.26], [3.79, 5.39, 7.03], [4.07, 4.29, 1.26], [1.84, 8.93, 0.85], [5.66, 1.09, 1.44], [8.37, 9.3, 7.72], [0.56, 10.32, 7.43], [6.7, 1.59, 4.18], [0.91, 1.07, 9.94], [9.13, 3.36, 3.72], [0.88, 0.86, 2.36], [2.48, 7.49, 4.64], [5.67, 10.41, 7.61], [4.06, 4.47, 4.04], [3.07, 3.14, 8.52], [3.84, 8.17, 6.75], [4.12, 1.79, 3.81], [0.04, 7.75, 6.24]], "Sn": [[8.66, 1.42, 4.06], [2.11, 5.29, 1.14], [1.86, 8.74, 6.53], [7.29, 10.56, 1.06], [5.15, 0.16, 3.24], [2.05, 8.11, 2.73], [4.83, 3.74, 7.81], [0.83, 2.27, 0.93], [9.48, 0.21, 6.74], [5.47, 3.11, 4.7], [5.04, 5.59, 2.52], [7.07, 5.54, 10.24], [7.07, 5.97, 5.04]], "Zn": [[9.64, 8.33, 4.62], [3.01, 8.03, 10.12], [4.38, 8.17, 4.88], [1.32, 0.35, 4.2], [8.4, 7.22, 7.32], [7.3, 7.76, 2.42], [9.92, 7.29, 0.97], [3.23, 2.92, 2.62], [4.22, 0.41, 6.28], [10.22, 10.02, 1.97], [8.16, 3.8, 7.14], [8.37, 4.22, 2.14], [2.9, 5.55, 5.25], [2.01, 4.67, 8.66], [2.93, 10.57, 1.08], [0.77, 9.9, 9.38], [6.83, 1.17, 8.3], [10.01, 4.66, 9.96], [0.02, 5.76, 6.31], [5.04, 2.67, 0.41], [0.62, 7.08, 8.97], [2.81, 1.51, 9.41], [6.77, 9.38, 6.22], [0.3, 3.82, 4.03]]}}, "density": {"method": "The volume that VASP's r²SCAN+rVV10 gave after the learned potential's quench.", "known_error": "It was 4% from the measured density (root mean square) in 45 oxide glasses and dense films.", "g_per_cm3": 5.94}, "thermal_conductivity": {"method": "Calculated by the harmonic theory of Allen and Feldman, in r²SCAN+rVV10 without spin, by our plane-wave PAW DFT code. That relaxed the cell's atoms again at its volume, to 0.003 eV/Å, and found its force constants by perturbation theory, at 500 eV and Γ. They were interpolated to 4×4×4 wavevectors, with the long-ranged forces of the Born charges. A mode's diffusivity sums its couplings to the others by the heat flux, and we gave that sum's delta function a Gaussian's standard deviation of 1 meV, which is four spacings of the lower half of the modes. The modes have Bose–Einstein statistics, and the structure is frozen at every temperature. Anharmonicity, the long free paths of sound waves, any electrons' heat and a film's interfaces are left out.", "known_error": "It usually reads low, and it failed its check on films. For about 55 bulk oxide glasses at room temperature, it gave a median 0.8 of the measured value, and 0.65 to 1.1 for eight in ten. About a quarter of those were measured as diffusivities, which we multiplied by our own heat capacities. For 19 oxide and nitride films the median was 0.8 too, but that range was 0.5 to 1.6, and it predicted the changes between one laboratory's films no better than assuming none. In–Zn and In–Ga–Zn oxides read 0.45 to 0.75, and no oxide of Hf or Zr could be checked. Other temperatures are nearly unchecked, and the cold values can be much lower still, as Si₃N₄'s was at 100 K.", "at_300_k_w_per_m_k": 0.794, "along_x_y_and_z_at_300_k_w_per_m_k": [0.77, 0.825, 0.786], "by_temperature_w_per_m_k": {"100 K": 0.449, "150 K": 0.589, "200 K": 0.684, "250 K": 0.749, "300 K": 0.794, "400 K": 0.848, "500 K": 0.877, "600 K": 0.895}}, "dielectric_response": {"method": "Perturbation theory in r²SCAN+rVV10 by our DFT code, on a shifted 2×2×2 mesh, with the ions' part from the harmonic modes at Γ. One soft mode can dominate that part in a cell.", "known_error": "These weren't themselves checked against measurements. In 356 oxide cells both constants were a median 2% above those of a method in VASP, whose static constant erred by about 25% against measured oxides. That one was 1.6 to 1.8 times too high for five of nine films with much La or Zr, and only 0.4 to 0.6 of the four highest measured constants, those of Nb₂O₅, SrTa₂O₆, LaLuO₃ and a bismuth borate.", "electronic_dielectric_constant": 4.15, "static_dielectric_constant": 13.5, "mean_born_charges_e": {"Ga": 2.95, "O": -2.05, "Sn": 3.94, "Zn": 2.16}}, "notes_on_the_results": {"remarks": ["1 of the 6 melts showed Bragg peaks at first, and ended amorphous only when cooled again, faster."]}, "run_times": ["r²SCAN+rVV10 relaxation, perturbation theory with a field and Allen–Feldman sums in our DFT code (97 atoms): 520 s on 16 vCPUs (AMD EPYC)."]}